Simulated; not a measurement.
{"formula": "K2SiTe5", "space_group": "I4/mcm", "property": "relaxed structure and formation energy", "method": {"name": "r²SCAN+rVV10", "program": "dft"}, "notes": ["A learned potential took the relaxation's first steps, and DFT finished it. No distortion of lower symmetry was looked for, except any that an order of spins or orbitals brings, so the crystal may be unstable against one.", "The values with spin–orbit coupling rest on a further run, with no atom moved. All the others leave it out.", "The hull is built from a list of measured and predicted phases of these elements, in the same method. Most of those were relaxed by a learned potential and then loosely by DFT, which in a few left the potential's cell as it was.", "A label such as K1 counts that element's sites, in the structure's order.", "The formation energy is relative to bcc K, diamond Si and trigonal Te.", "Our list of phases has no other structure of this formula, so none was compared.", "Without spin–orbit coupling, a narrow gap in r²SCAN+rVV10 of a compound of Sb, Te, Hg or Tl can be too wide as well as too narrow.", "With spin–orbit coupling a gap in r²SCAN+rVV10 is usually too narrow, so it needn't be nearer the real one than the gap without."], "values": {"formation_energy_eV_per_atom": -0.599, "energy_above_hull_meV_per_atom": 5, "cohesive_energy_eV_per_atom": 3.0, "band_gap_eV": 0.75, "gap_is_direct": true, "least_direct_gap_eV": 0.75, "density_g_per_cm3": 4.61, "volume_Å3_per_atom": 33.51, "magnetic_order": "none", "formation_energy_with_spin_orbit_eV_per_atom": -0.592, "band_gap_with_spin_orbit_eV": 0.6, "least_direct_gap_with_spin_orbit_eV": 0.6, "dimensions_of_bonding": 3, "is_polar": false, "nearest_neighbours_Å": {"Si–Te": 2.55, "Te–Te": 3.03, "K–Te": 3.48, "K–K": 3.82}, "neighbours": {"K1": "8 Te at 3.48 Å and 2 K at 3.82 Å", "K2": "2 K at 3.82 Å and 12 Te (8 at 3.84 and 4 at 4.19 Å)", "Si": "4 Te at 2.55 Å [SiTe₄ tetrahedron, angles 105 to 112°]", "Te1": "4 Te at 3.03 Å and 4 K at 4.19 Å", "Te2": "1 Si at 2.55 Å, 1 Te at 3.03 Å (Si–Te–Te 86°) and 4 K (2 at 3.48 and 2 at 3.84 Å)"}, "lowest_mixture_of_other_formulas": [{"formula": "K2SiTe4", "space_group": "P2_1/c", "share_of_atoms": 0.875, "formation_energy_eV_per_atom": -0.691, "structure_is_by_analogy": true}, {"formula": "Te", "share_of_atoms": 0.125}], "energy_above_that_mixture_meV_per_atom": 5}, "structure": {"cell": {"a": 8.381, "c": 15.266}, "sites": [["K", "4a", 0, 0, 0.25], ["K", "4c", 0, 0, 0], ["Si", "4b", 0, 0.5, 0.25], ["Te", "4d", 0, 0.5, 0], ["Te", "16l", 0.1705, 0.6705, 0.1478]], "relaxed_in": "r²SCAN+rVV10", "before_relaxation": {"source": "a calculated one, made by putting other elements into a structure from the Materials Project or the Crystallography Open Database and relaxing it with the learned potential PET-OMat", "space_group": "I4/mcm", "cell": {"a": 8.619, "c": 15.727}, "sites": [["K", "4a", 0, 0, 0.25], ["K", "4c", 0, 0, 0], ["Si", "4b", 0, 0.5, 0.25], ["Te", "4d", 0, 0.5, 0], ["Te", "16l", 0.1636, 0.6636, 0.1477]]}}, "notes_on_the_results": {"notes": ["No moments survive from a start with parallel spins.", "The band gap is direct, at the zone-boundary point k = (0, 0, 1). Here k is in the reciprocal axes of the conventional cell."], "on_the_method": {"known_error": "On compounds with a large volume per atom in our tests, it missed measured formation enthalpies by 0.06 eV per atom and volumes by 1.7% on average. Its competing phases and elements may have used any of our builds. Put on one zero, their energies agreed within 0.13 meV per atom in nine of ten, but about one magnetic run in fifty ended in another state."}}, "run_times": {"relaxation_and_ground_state": ["The learned potential PET-MAD, first guess at the structure, which DFT may not use (16 atoms): 11 s on 4 vCPUs (Intel Xeon).", "r²SCAN+rVV10 single point, 3 runs (16 atoms): from 12 s (16 k-points) to 31 s (75 k-points) on 4 vCPUs (Intel Xeon), summing to 66 s.", "r²SCAN+rVV10 relaxation (16 atoms, 32 k-points, 5 steps): 14 s on 16 vCPUs (Intel Xeon).", "r²SCAN+rVV10 single point with band energies, 3 runs (16 atoms, 16 k-points): from 11 s (bands at 25 k-points) to 12 s (bands at 26 k-points) on 16 vCPUs (Intel Xeon), summing to 35 s.", "r²SCAN+rVV10 single point with band energies (16 atoms, 16 k-points, bands at 15 k-points): 30 s on 4 vCPUs (Intel Xeon).", "r²SCAN+rVV10+SOC single point with band energies, 2 runs (16 atoms, 16 k-points): 15 s (bands at 9 k-points) and 2.2 min (with a search for the band edges over many further k-points) on 16 vCPUs (Intel Xeon).", "Together these used 59 vCPU-minutes."]}}